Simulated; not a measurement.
{"material": "amorphous Ti₅₆Zr₃₅Al₉ oxide", "nominal_atomic_percent": {"Al": 3.05, "O": 66.16, "Ti": 18.95, "Zr": 11.84}, "how_its_cells_were_made": "The learned potential PET-MAD-S 1.6 cooled 6 melts of about 100 atoms (starting temperature 3300 to 3700 K) at 72 to 82 K/ps, with its pressure corrected to DFT's, to 45% of their starting temperature, and then to 300 K in a few ps. VASP, in r²SCAN+rVV10 without spin, then relaxed each glass's atoms and volume at 0 K. Springs kept the hot anions from pairing. So fast a quench leaves more disorder than a real glass has, and the composition may really crystallise or unmix.", "cell": "Number 5 of 6. One cell's values scatter about the glass's.", "atoms_in_the_cell": {"Al": 4, "O": 66, "Ti": 19, "Zr": 11}, "structure": {"method": "A learned potential's quench, last relaxed in r²SCAN+rVV10 by our DFT code.", "cubic_cell_side_angstrom": 10.433, "positions_angstrom": {"Al": [[3.59, 1.5, 8.35], [6.31, 10.29, 9.24], [2.8, 5.93, 3.41], [1.08, 8.32, 4.66]], "O": [[2.57, 8.8, 1.18], [2.51, 3.81, 6.11], [1.34, 5.02, 3.81], [8.25, 9.09, 3.86], [6.48, 0.12, 2.99], [0.59, 8.72, 10.02], [5.12, 8.5, 2.28], [2.33, 2.81, 8.73], [1.11, 7.11, 6.1], [2.26, 7.61, 3.4], [8.56, 7.8, 5.95], [4.3, 3.09, 3.72], [7.13, 3.4, 4.06], [4.2, 0.56, 4.37], [4.49, 8.1, 7.22], [3.68, 0.63, 1.89], [6.44, 9.72, 5.68], [3.49, 4.76, 9.72], [9.46, 8.81, 1.43], [6.97, 7.17, 3.31], [6.5, 6.3, 5.75], [3.42, 5.57, 1.84], [1.31, 5.15, 7.96], [6.85, 2.54, 1.53], [5.03, 0.4, 8.07], [10.23, 9.33, 7.62], [1.45, 3.89, 1.13], [8.97, 5.37, 2.94], [9.41, 0.26, 9.78], [4.62, 2.94, 7.77], [4.64, 8.35, 4.69], [0.87, 1.36, 0.45], [1.08, 1.4, 5.3], [2.15, 9.36, 8.1], [9.22, 5.45, 5.48], [9.46, 6.97, 8.57], [7.29, 10.16, 0.46], [10.22, 3.43, 6.61], [4.35, 5.7, 7.47], [9.49, 3.05, 9.29], [2.72, 7.24, 9.37], [7.55, 4.18, 7.19], [8.91, 1.06, 5.01], [2.43, 9.35, 5.41], [6.93, 1.61, 9.37], [10.29, 7.52, 3.57], [10.41, 9.67, 5.25], [4.17, 2.85, 0.97], [3.82, 5.74, 4.76], [7.59, 9.47, 8.27], [9.19, 0.97, 2.22], [6.23, 5.13, 1.84], [5.08, 6.43, 0.13], [0.84, 6.5, 1.14], [7.33, 1.74, 6.77], [3.05, 1.03, 6.7], [7.5, 7.56, 0.54], [1.75, 2.01, 3.0], [6.24, 4.09, 9.58], [2.9, 0.53, 9.76], [0.61, 1.24, 7.9], [9.14, 3.55, 1.37], [1.13, 9.81, 3.08], [9.96, 3.03, 3.87], [6.64, 6.88, 8.47], [4.98, 8.91, 9.73]], "Ti": [[0.02, 4.17, 2.57], [2.25, 5.45, 0.52], [6.14, 7.09, 1.53], [6.32, 8.93, 3.93], [0.76, 8.23, 1.77], [4.8, 6.72, 5.84], [8.15, 9.97, 2.12], [3.21, 4.29, 7.85], [5.1, 4.43, 0.39], [0.77, 0.15, 9.44], [8.68, 6.98, 4.17], [4.93, 7.02, 8.8], [2.39, 1.98, 1.25], [0.48, 3.11, 8.27], [1.23, 10.36, 6.58], [3.18, 9.06, 9.89], [7.6, 4.07, 2.46], [0.05, 0.88, 3.88], [6.5, 2.84, 8.04]], "Zr": [[8.53, 1.89, 0.28], [7.98, 6.2, 7.17], [2.94, 2.23, 4.84], [8.43, 9.84, 6.26], [8.79, 8.64, 9.76], [8.42, 3.0, 5.56], [3.37, 9.39, 3.11], [5.23, 1.79, 2.6], [0.79, 5.07, 5.8], [0.99, 7.52, 8.17], [4.42, 9.88, 6.28]]}}, "density": {"method": "The volume that VASP's r²SCAN+rVV10 gave after the learned potential's quench.", "known_error": "It was 4% from the measured density (root mean square) in 45 oxide glasses and dense films.", "g_per_cm3": 4.5}, "thermal_conductivity": {"method": "Calculated by the harmonic theory of Allen and Feldman, in r²SCAN+rVV10 without spin, by our plane-wave PAW DFT code. That relaxed the cell's atoms again at its volume, to 0.003 eV/Å, and found its force constants by perturbation theory, at 500 eV and Γ. They were interpolated to 4×4×4 wavevectors, with the long-ranged forces of the Born charges. A mode's diffusivity sums its couplings to the others by the heat flux, and we gave that sum's delta function a Gaussian's standard deviation of 1.3 meV, which is four spacings of the lower half of the modes. The modes have Bose–Einstein statistics, and the structure is frozen at every temperature. Anharmonicity, the long free paths of sound waves, any electrons' heat and a film's interfaces are left out.", "known_error": "It usually reads low, and it failed its check on films. For about 55 bulk oxide glasses at room temperature, it gave a median 0.8 of the measured value, and 0.65 to 1.1 for eight in ten. About a quarter of those were measured as diffusivities, which we multiplied by our own heat capacities. For 19 oxide and nitride films the median was 0.8 too, but that range was 0.5 to 1.6, and it predicted the changes between one laboratory's films no better than assuming none. In–Zn and In–Ga–Zn oxides read 0.45 to 0.75, and no oxide of Hf or Zr could be checked. Other temperatures are nearly unchecked, and the cold values can be much lower still, as Si₃N₄'s was at 100 K.", "at_300_k_w_per_m_k": 1.15, "along_x_y_and_z_at_300_k_w_per_m_k": [1.17, 1.09, 1.19], "by_temperature_w_per_m_k": {"100 K": 0.5, "150 K": 0.744, "200 K": 0.926, "250 K": 1.06, "300 K": 1.15, "400 K": 1.27, "500 K": 1.33, "600 K": 1.37}}, "dielectric_response": {"method": "Perturbation theory in r²SCAN+rVV10 by our DFT code, on a shifted 2×2×2 mesh, with the ions' part from the harmonic modes at Γ. One soft mode can dominate that part in a cell.", "known_error": "These weren't themselves checked against measurements. In 356 oxide cells both constants were a median 2% above those of a method in VASP, whose static constant erred by about 25% against measured oxides. That one was 1.6 to 1.8 times too high for five of nine films with much La or Zr, and only 0.4 to 0.6 of the four highest measured constants, those of Nb₂O₅, SrTa₂O₆, LaLuO₃ and a bismuth borate.", "electronic_dielectric_constant": 5.1, "static_dielectric_constant": 23.5, "mean_born_charges_e": {"Al": 3.24, "O": -2.52, "Ti": 4.99, "Zr": 5.33}}, "run_times": ["r²SCAN+rVV10 relaxation, perturbation theory with a field and Allen–Feldman sums in our DFT code (100 atoms): 483 s on 16 vCPUs (AMD EPYC)."]}